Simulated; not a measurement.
{"formula": "C5H4N2O3S2", "space_group": "P-1", "property": "orbital make-up of the electronic states", "method": {"name": "r²SCAN+rVV10, with Löwdin's projections of the states", "program": "our DFT code", "known_error": "In our tests on 61 crystals, our DFT code and VASP agreed within 0.05 eV on a centre and 1 point on a share nine times in ten, but another choice of orbitals often changes a share by 10 to 60% of itself, and typically moves a centre by 0.1 eV, or by 0.3 for an early metal's d and 0.7 for a metal's p."}, "notes": ["Our DFT code projects the states on free atoms' orbitals, made orthogonal by Löwdin's method, and our own script averages over energy, so counts and shares are approximate.", "A shell's centre is the mean energy of the middle 80% of its filled states, over all its element's atoms, and its marks are the means around their 10% and 90% points. Its count includes its share of the bonds, so a formally empty shell has one too.", "Energies are from the valence-band top, and states are counted down to −12 eV. A shell may have gaps between its marks, so its centre is a mean and needn't be a level. Weight in a distant band can pull a mark far out, and the centre too.", "The shares of the highest filled and the lowest empty state are means over any states that are degenerate with them. Those within 0.3 eV can differ, since a flatter band nearby can outweigh that state.", "The rest of the states lies in shells that aren't named, such as most elements' outer s, or in no orbital, as between the atoms.", "The remaining notes are on the crystal's structure and ground state.", "In a crystal of molecules, the gap in r²SCAN+rVV10 was typically 35 to 45% narrower than by G₀W₀ in our tests."], "caution": "Some of these results are doubtful; see the notes after them.", "values": {"filled_shells": {"C 2p": {"electrons_per_atom": 2.2, "centre_eV": -6.14, "lower_mark_eV": -10.3, "upper_mark_eV": -2.1}, "H 1s": {"electrons_per_atom": 0.5, "centre_eV": -8.13, "lower_mark_eV": -10.6, "upper_mark_eV": -5.2}, "O 2p": {"electrons_per_atom": 4.6, "centre_eV": -3.56, "lower_mark_eV": -7.3, "upper_mark_eV": -1.0}, "N 2p": {"electrons_per_atom": 4.1, "centre_eV": -5.62, "lower_mark_eV": -9.9, "upper_mark_eV": -1.2}, "S 3p": {"electrons_per_atom": 3.8, "centre_eV": -3.65, "lower_mark_eV": -8.1, "upper_mark_eV": -0.8}}, "shares_within_0.3_eV_of_the_valence_band_top_percent": {"S 3p": 38, "C 2p": 29, "O 2p": 23, "N 2p": 9, "the rest": 1}, "shares_within_0.3_eV_of_the_conduction_band_bottom_percent": {"C 2p": 59, "O 2p": 13, "S 3p": 12, "N 2p": 12, "the rest": 5}, "shares_of_the_highest_filled_state_percent": {"S 3p": 36, "C 2p": 27, "O 2p": 25, "N 2p": 11, "the rest": 1}, "shares_of_the_lowest_empty_state_percent": {"C 2p": 61, "O 2p": 14, "S 3p": 10, "N 2p": 9, "the rest": 6}}, "structure": {"cell": {"a": 5.737, "b": 7.32, "c": 8.914, "alpha": 103.13, "beta": 101.35, "gamma": 104.05}, "sites": [["C", "2i", 0.0037, 0.2694, 0.1409], ["C", "2i", 0.014, 0.5382, 0.7662], ["C", "2i", 0.1105, 0.6548, 0.2567], ["C", "2i", 0.2286, 0.3403, 0.5817], ["C", "2i", 0.3239, 0.7435, 0.1962], ["H", "2i", 0.1733, 0.1336, -0.008], ["H", "2i", 0.2862, 0.3961, 0.0558], ["H", "2i", 0.3728, 0.0296, 0.3332], ["H", "2i", 0.4323, -0.0015, 0.7912], ["O", "2i", 0.1469, 0.8832, 0.8542], ["O", "2i", 0.3561, 0.2884, 0.4965], ["O", "2i", 0.4052, 0.6432, 0.1], ["N", "2i", 0.1692, 0.2665, 0.0572], ["N", "2i", 0.4235, 0.9395, 0.25], ["S", "2i", 0.0025, 0.8253, 0.3698], ["S", "2i", 0.2551, 0.5857, 0.6754]], "relaxed_in": "r²SCAN+rVV10", "starting_structure": "a measured one from the Crystallography Open Database"}, "ground_state": {"method": "r²SCAN+rVV10", "program": "our DFT code", "energy_above_hull_meV_per_atom": 160, "magnetic_order": "none"}, "notes_on_the_results": {"notes": ["What a shell has below the lowest energy that is counted, as in the 2s bands of N, O and F, is left out, so its count can be short. That limit may run through a band here, so the marks and centres of C 2p and H 1s may depend on it.", "The remaining notes are on the crystal's structure and ground state.", "Its volume ends 6% smaller than in the measured structure from which it began. The calculation leaves out thermal and zero-point expansion."]}, "run_times": {"this_property": ["Our DFT code, r²SCAN+rVV10 single point with density of states (32 atoms, 60 k-points, 616-point k-mesh for the density of states): 60 s on 16 vCPUs (AMD EPYC)."]}}